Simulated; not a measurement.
{"case": "Se in place of Ge at the interface of GaAs on Ge(110)", "method": "The results below are calculated by density functional theory, and not measured. Each follows the name of its functional. The learned potential PET-MAD relaxed 165 starting structures. From its lowest, undistorted sites and displacements of the best, r²SCAN in our DFT code (PAW, 500 eV, Gaussian smearing of 0.1 eV) relaxed 19 to 0.02 eV/Å on a shifted 3×2 k-mesh, and gave the listed sites' values on 8×6. The cell keeps the clean superlattice's size. HSE06, also in our DFT code, ran on the whole cell at r²SCAN's structures. Its value is its difference from r²SCAN on 3×2, added to r²SCAN's. Taking that on 2×2 instead moves the energies and shifts that are given by up to 0.01 eV. Band edges are the bulk crystal's in the same functional, placed in the cell by the potential at its atoms. A site has spin only where a moment is given. Nothing has spin–orbit coupling.", "check_against_measurements": "Eight partition energies, of B, P and As between Si or Ge and SiGe and of Be and Zn at junctions on GaAs and InP, were compared with values worked out from measured concentrations, after scaling to the measured alloy where that differed. r²SCAN had the preferred side right in all eight and missed them by 0.05 eV (root mean square), and HSE06 by 0.07 eV, against 0.12 eV for guessing no preference. Arsenic was tested only against Ge, and the values on Si are means over two ordered alloys, of which that with 25% Ge gave P no preference. No measurement tested the segregation energies to the interface itself, the shifts, the offsets, any interstitial, any other dopant or host, or any other sort of junction.", "numerical_checks": "In 13 cases at such junctions, r²SCAN single points in VASP came within 0.02 eV of our DFT code's for one segregation energy each and any shift, and a finer k-mesh moved those by up to 0.02 eV. A longer search found no lower site for that energy. In eight more, with Li, Na, Cu, Br, Tl, Pb, Sc and Cd, r²SCAN in VASP came within 0.03 eV.", "limits": "This is one ordered interface at 0 K, with one dopant atom in each cell. It has no steps, dislocations, vacancies, clusters or second phases, which can dominate a real sample, and nothing tests whether so much of the dopant would dissolve.", "interface": "Calculated figures here are r²SCAN's, unless another method is named. The cell is a coherent (110) superlattice of 28 Å of Ge and 28 Å of GaAs, in the diamond and zinc-blende structures, at r²SCAN's lattice constant of Ge (a = 5.676 Å). The GaAs is stretched by 0.2% in the plane. Each interface has as many Ge–Ga as Ge–As bonds, and so is neutral. The atoms and the period were relaxed in r²SCAN from the ideal lattice's sites. No intermixed or stepped interface was tried, and there are no dislocations.", "definitions": "The segregation energy is that of the cell with Se on the lowest site found at the interface, less that with it on the lowest found in one side's interior, both in place of Ge. It is negative where the dopant prefers the interface, which reaches from about 4.0 Å under the boundary to 4.0 Å over it. The boundary is the height at which Ge, below, meets GaAs. The energies in sites count from that lowest site at the interface. Every cell is neutral and has one dopant, so in an interior too the dopants form a sheet. Its carriers can pass to the other side, 1 to 2 nm away, so that reference isn't a bulk crystal's at a set Fermi level. The shift is the rise that the dopant gives to the bands of GaAs against those of Ge, from the electrostatic potential at each side's deep atoms, followed along its slope to the boundary. Only one of the cell's two interfaces is doped. An offset is the edge of GaAs less that of Ge. Se was also tried as an interstitial, with DFT only where the potential put that near the lowest. Sites that replace different atoms are compared at the chemical potentials that the crystals Ge and GaAs set. It wasn't tried in place of As or Ga, where it may lie lower.", "warnings": ["There is no value at a lower density, so how far the results are from a lone dopant's is untested.", "Some of these results are doubtful; see the notes after them."], "dopant_density_in_1e14_per_cm2": 1.46, "segregation_energy_eV": {"from the interior of Ge": {"r2SCAN": -0.3, "HSE06": -0.43}}, "band_offset_shift_eV": {"r2SCAN": 0.39, "HSE06": 0.41}, "lowest_site_at_the_interface": {"relaxed_in": "r2SCAN", "place": "the first atomic layer of Ge", "sort": "in place of Ge", "height_over_the_boundary_A": -1.9, "neighbours": "3 Ge at 2.47 to 2.49 Å", "replaces_atom": 82, "moved_off_that_site_A": 1.0}, "band_offsets_eV": {"r2SCAN": {"clean": {"valence": -0.52, "conduction": 0.06}, "doped": {"valence": -0.13, "conduction": 0.45}}, "HSE06": {"clean": {"valence": -0.56, "conduction": 0.02}, "doped": {"valence": -0.15, "conduction": 0.43}}}, "sites": [{"relaxed_in": "r2SCAN", "place": "the interior of Ge", "sort": "in place of Ge", "height_over_the_boundary_A": -15.0, "neighbours": "4 Ge at 2.62 to 2.64 Å", "replaces_atom": 37, "counts_as_the_interface": false, "energy_eV": {"r2SCAN": 0.3, "HSE06": 0.43}}, {"relaxed_in": "r2SCAN", "place": "the interior of Ge", "sort": "in place of Ge", "height_over_the_boundary_A": -15.0, "neighbours": "3 Ge at 2.49 to 2.50 Å", "replaces_atom": 37, "moved_off_that_site_A": 1.0, "counts_as_the_interface": false, "energy_eV": {"r2SCAN": 0.49}}, {"relaxed_in": "r2SCAN", "place": "the fourth atomic layer of Ge", "sort": "in place of Ge", "height_over_the_boundary_A": -7.0, "neighbours": "4 Ge at 2.61 to 2.66 Å", "replaces_atom": 61, "counts_as_the_interface": false, "energy_eV": {"r2SCAN": 0.29}}, {"relaxed_in": "r2SCAN", "place": "the second atomic layer of Ge", "sort": "in place of Ge", "height_over_the_boundary_A": -3.0, "neighbours": "4 Ge at 2.61 to 2.69 Å", "replaces_atom": 76, "counts_as_the_interface": true, "energy_eV": {"r2SCAN": 0.28}, "band_offset_shift_eV": {"r2SCAN": null}}, {"relaxed_in": "r2SCAN", "place": "the second atomic layer of Ge", "sort": "in place of Ge", "height_over_the_boundary_A": -3.0, "neighbours": "4 Ge at 2.59 to 2.65 Å", "replaces_atom": 73, "counts_as_the_interface": true, "energy_eV": {"r2SCAN": 0.36}, "band_offset_shift_eV": {"r2SCAN": null}}, {"relaxed_in": "r2SCAN", "place": "the first atomic layer of Ge", "sort": "in place of Ge", "height_over_the_boundary_A": -1.9, "neighbours": "3 Ge at 2.47 to 2.49 Å", "replaces_atom": 82, "moved_off_that_site_A": 1.0, "counts_as_the_interface": true, "energy_eV": {"r2SCAN": 0.0, "HSE06": 0.0}, "band_offset_shift_eV": {"r2SCAN": 0.39, "HSE06": 0.41}}, {"relaxed_in": "r2SCAN", "place": "the first atomic layer of Ge", "sort": "in place of Ge", "height_over_the_boundary_A": -1.0, "neighbours": "1 Ga at 2.50 Å and 3 Ge at 2.53 to 2.77 Å", "replaces_atom": 79, "counts_as_the_interface": true, "energy_eV": {"r2SCAN": 0.26}, "band_offset_shift_eV": {"r2SCAN": null}}], "change_in_an_electrons_potential_energy": {"about": "In r²SCAN, with the dopant on that lowest site: the median over the other atoms in slices of 4 Å, against the deep atoms of Ge.", "height_over_the_boundary_A": [-26, -22, -18, -14, -10, -6, -2, 2, 6, 10, 14, 18, 22, 26], "eV": [0.07, 0.05, 0.02, 0.0, -0.02, -0.05, -0.05, 0.26, 0.25, 0.23, 0.19, 0.16, 0.13, 0.1]}, "why_null": ["For a shift in sites: the doped cell has a partly filled band or bent bands, so that the shift depends on where it's read."], "structures": {"about": "Cartesian positions in Å, both relaxed in r²SCAN. The doped one has the lowest site at the interface, and began from PET-MAD's relaxed structure. Atoms count from 1.", "cell": [[6.9517, 0.0, 0.0], [0.0, 9.8311, 0.0], [0.0, 0.0, 56.123]], "boundary_z": 27.78, "clean": ["Ge 0.019 -0.013 0.738", "Ge 2.336 3.264 0.738", "Ge 4.653 6.541 0.738", "Ge 4.656 8.997 0.683", "Ge 0.021 2.443 0.683", "Ge 2.338 5.720 0.683", "Ge 1.227 8.964 2.706", "Ge 3.544 2.410 2.706", "Ge 5.861 5.687 2.706", "Ge 3.544 -0.049 2.719", "Ge 5.862 3.228 2.719", "Ge 1.227 6.505 2.719", "Ge 4.695 8.970 4.725", "Ge 0.060 2.416 4.725", "Ge 2.377 5.693 4.725", "Ge 0.061 -0.043 4.710", "Ge 2.378 3.234 4.710", "Ge 4.695 6.511 4.710", "Ge 3.538 -0.044 6.728", "Ge 5.855 3.233 6.728", "Ge 1.221 6.511 6.728", "Ge 1.220 8.970 6.718", "Ge 3.537 2.415 6.718", "Ge 5.854 5.692 6.718", "Ge 0.062 -0.043 8.726", "Ge 2.379 3.234 8.726", "Ge 4.696 6.511 8.726", "Ge 4.695 8.970 8.732", "Ge 0.061 2.416 8.732", "Ge 2.378 5.693 8.733", "Ge 1.219 8.970 10.732", "Ge 3.537 2.416 10.732", "Ge 5.854 5.693 10.732", "Ge 3.538 -0.043 10.737", "Ge 5.855 3.234 10.737", "Ge 1.220 6.511 10.737", "Ge 4.695 8.970 12.743", "Ge 0.060 2.416 12.743", "Ge 2.378 5.693 12.743", "Ge 0.061 -0.044 12.738", "Ge 2.379 3.234 12.738", "Ge 4.696 6.511 12.738", "Ge 3.537 -0.043 14.748", "Ge 5.854 3.234 14.748", "Ge 1.220 6.511 14.748", "Ge 1.219 8.970 14.744", "Ge 3.536 2.416 14.744", "Ge 5.853 5.693 14.744", "Ge 0.061 -0.043 16.750", "Ge 2.378 3.234 16.750", "Ge 4.696 6.511 16.750", "Ge 4.695 8.970 16.755", "Ge 0.060 2.416 16.755", "Ge 2.377 5.693 16.755", "Ge 1.218 8.970 18.755", "Ge 3.536 2.416 18.755", "Ge 5.853 5.693 18.755", "Ge 3.537 -0.043 18.761", "Ge 5.854 3.234 18.761", "Ge 1.219 6.511 18.761", "Ge 4.695 8.970 20.769", "Ge 0.060 2.416 20.769", "Ge 2.377 5.693 20.769", "Ge 0.061 -0.043 20.759", "Ge 2.378 3.234 20.759", "Ge 4.696 6.511 20.759", "Ge 3.536 -0.043 22.777", "Ge 5.853 3.234 22.777", "Ge 1.218 6.511 22.777", "Ge 1.218 8.970 22.762", "Ge 3.535 2.416 22.762", "Ge 5.852 5.694 22.762", "Ge 0.068 -0.048 24.769", "Ge 2.385 3.229 24.769", "Ge 4.702 6.506 24.769", "Ge 4.702 8.964 24.782", "Ge 0.067 2.410 24.782", "Ge 2.384 5.687 24.782", "Ge 1.179 8.997 26.805", "Ge 3.496 2.443 26.805", "Ge 5.813 5.721 26.805", "Ge 3.494 -0.013 26.750", "Ge 5.811 3.264 26.750", "Ge 1.176 6.541 26.750", "As 4.599 9.035 28.805", "As -0.036 2.481 28.805", "As 2.282 5.759 28.805", "Ga -0.019 0.012 28.759", "Ga 2.298 3.289 28.759", "Ga 4.615 6.566 28.759", "Ga 3.405 0.049 30.794", "Ga 5.722 3.326 30.794", "Ga 1.087 6.603 30.794", "As 1.091 9.059 30.805", "As 3.408 2.505 30.805", "As 5.725 5.782 30.805", "Ga -0.062 0.042 32.807", "Ga 2.255 3.319 32.807", "Ga 4.572 6.596 32.807", "As 4.573 9.054 32.792", "As -0.061 2.500 32.792", "As 2.256 5.777 32.792", "As 1.098 9.054 34.805", "As 3.415 2.500 34.805", "As 5.732 5.777 34.805", "Ga 3.414 0.042 34.797", "Ga 5.731 3.319 34.797", "Ga 1.097 6.596 34.797", "As 4.574 9.053 36.799", "As -0.061 2.499 36.799", "As 2.257 5.776 36.800", "Ga -0.061 0.042 36.806", "Ga 2.256 3.319 36.806", "Ga 4.573 6.596 36.806", "Ga 3.414 0.042 38.802", "Ga 5.732 3.319 38.802", "Ga 1.097 6.596 38.802", "As 1.098 9.053 38.806", "As 3.416 2.499 38.806", "As 5.733 5.776 38.806", "Ga -0.061 0.042 40.807", "Ga 2.256 3.319 40.807", "Ga 4.573 6.596 40.807", "As 4.574 9.053 40.804", "As -0.060 2.499 40.804", "As 2.257 5.776 40.804", "As 1.098 9.053 42.808", "As 3.416 2.499 42.808", "As 5.733 5.776 42.808", "Ga 3.415 0.042 42.805", "Ga 5.732 3.319 42.805", "Ga 1.097 6.596 42.805", "As 4.574 9.053 44.806", "As -0.060 2.499 44.806", "As 2.257 5.776 44.806", "Ga -0.061 0.042 44.810", "Ga 2.256 3.319 44.810", "Ga 4.573 6.596 44.810", "Ga 3.414 0.042 46.806", "Ga 5.732 3.319 46.806", "Ga 1.097 6.596 46.806", "As 1.098 9.054 46.812", "As 3.415 2.500 46.812", "As 5.733 5.777 46.812", "Ga -0.062 0.042 48.815", "Ga 2.255 3.319 48.815", "Ga 4.573 6.596 48.815", "As 4.574 9.054 48.806", "As -0.061 2.500 48.806", "As 2.257 5.777 48.806", "As 1.098 9.054 50.819", "As 3.415 2.500 50.820", "As 5.732 5.777 50.820", "Ga 3.414 0.043 50.805", "Ga 5.731 3.320 50.805", "Ga 1.097 6.597 50.805", "As 4.567 9.059 52.807", "As -0.068 2.505 52.807", "As 2.250 5.782 52.807", "Ga -0.071 0.049 52.818", "Ga 2.246 3.326 52.818", "Ga 4.564 6.603 52.818", "Ga 3.457 0.012 54.852", "Ga 5.774 3.289 54.852", "Ga 1.140 6.566 54.852", "As 1.124 9.036 54.806", "As 3.441 2.481 54.806", "As 5.758 5.758 54.806"], "doped": ["Ge 0.015 -0.009 0.737", "Ge 2.332 3.268 0.738", "Ge 4.649 6.545 0.738", "Ge 4.653 9.001 0.683", "Ge 0.019 2.447 0.684", "Ge 2.336 5.724 0.684", "Ge 1.219 8.971 2.704", "Ge 3.536 2.417 2.704", "Ge 5.853 5.694 2.704", "Ge 3.535 -0.041 2.713", "Ge 5.853 3.236 2.714", "Ge 1.218 6.513 2.714", "Ge 4.682 8.980 4.717", "Ge 0.047 2.426 4.719", "Ge 2.364 5.703 4.719", "Ge 0.047 -0.032 4.701", "Ge 2.364 3.245 4.702", "Ge 4.681 6.522 4.702", "Ge 3.518 -0.029 6.712", "Ge 5.836 3.248 6.716", "Ge 1.201 6.525 6.716", "Ge 1.202 8.983 6.707", "Ge 3.519 2.429 6.708", "Ge 5.836 5.706 6.709", "Ge 0.037 -0.026 8.708", "Ge 2.354 3.251 8.710", "Ge 4.672 6.528 8.710", "Ge 4.672 8.986 8.712", "Ge 0.037 2.432 8.719", "Ge 2.354 5.710 8.719", "Ge 1.191 8.990 10.712", "Ge 3.508 2.436 10.715", "Ge 5.825 5.712 10.716", "Ge 3.507 -0.022 10.707", "Ge 5.825 3.254 10.718", "Ge 1.191 6.532 10.718", "Ge 4.661 8.992 12.706", "Ge 0.027 2.439 12.723", "Ge 2.344 5.716 12.722", "Ge 0.026 -0.020 12.712", "Ge 2.344 3.258 12.716", "Ge 4.662 6.534 12.717", "Ge 3.495 -0.016 14.698", "Ge 5.816 3.259 14.725", "Ge 1.181 6.538 14.723", "Ge 1.179 8.996 14.716", "Ge 3.498 2.443 14.720", "Ge 5.816 5.717 14.724", "Ge 0.014 -0.014 16.716", "Ge 2.336 3.266 16.723", "Ge 4.653 6.539 16.726", "Ge 4.650 8.997 16.692", "Ge 0.019 2.444 16.731", "Ge 2.335 5.724 16.729", "Ge 1.165 9.004 18.723", "Ge 3.490 2.449 18.727", "Ge 5.809 5.720 18.734", "Ge 3.479 -0.009 18.673", "Ge 5.810 3.264 18.736", "Ge 1.173 6.544 18.734", "Ge 4.631 8.996 20.656", "Ge 0.011 2.458 20.750", "Ge 2.328 5.730 20.742", "Ge -0.012 -0.001 20.719", "Ge 2.334 3.270 20.735", "Ge 4.648 6.541 20.737", "Ge 3.443 -0.013 22.624", "Ge 5.806 3.271 22.768", "Ge 1.164 6.566 22.743", "Ge 1.118 9.014 22.735", "Ge 3.487 2.452 22.742", "Ge 5.801 5.739 22.762", "Ge -0.027 -0.017 24.783", "Ge 2.339 3.320 24.737", "Ge 4.667 6.497 24.818", "Ge 4.647 8.946 24.558", "Ge 0.032 2.449 24.776", "Ge 2.329 5.760 24.747", "Ge 0.988 8.980 26.875", "Ge 3.462 2.596 26.799", "Ge 5.787 5.751 26.897", "Se 2.975 0.318 25.921", "Ge 5.838 3.269 26.790", "Ge 1.189 6.521 26.783", "As 4.567 9.097 28.717", "As -0.029 2.451 28.853", "As 2.342 5.741 28.826", "Ga -0.080 -0.033 28.968", "Ga 2.295 3.254 28.869", "Ga 4.661 6.686 28.880", "Ga 3.571 -0.045 30.813", "Ga 5.745 3.315 30.849", "Ga 1.126 6.581 30.833", "As 1.218 9.032 30.884", "As 3.456 2.437 30.861", "As 5.769 5.755 30.860", "Ga 0.012 0.000 32.864", "Ga 2.298 3.289 32.845", "Ga 4.627 6.576 32.863", "As 4.648 9.027 32.876", "As -0.015 2.462 32.828", "As 2.310 5.747 32.825", "As 1.163 9.025 34.865", "As 3.460 2.473 34.847", "As 5.783 5.744 34.854", "Ga 3.475 0.017 34.858", "Ga 5.778 3.288 34.833", "Ga 1.147 6.568 34.831", "As 4.627 9.028 36.858", "As -0.016 2.473 36.838", "As 2.303 5.751 36.837", "Ga -0.011 0.016 36.853", "Ga 2.299 3.295 36.842", "Ga 4.619 6.571 36.847", "Ga 3.459 0.020 38.847", "Ga 5.772 3.296 38.835", "Ga 1.139 6.574 38.834", "As 1.144 9.031 38.852", "As 3.457 2.477 38.843", "As 5.776 5.753 38.846", "Ga -0.023 0.023 40.843", "Ga 2.292 3.300 40.838", "Ga 4.610 6.577 40.840", "As 4.614 9.033 40.847", "As -0.023 2.479 40.837", "As 2.295 5.756 40.837", "As 1.132 9.036 42.843", "As 3.448 2.482 42.840", "As 5.766 5.759 42.841", "Ga 3.447 0.026 42.837", "Ga 5.763 3.303 42.832", "Ga 1.129 6.580 42.832", "As 4.603 9.039 44.837", "As -0.032 2.485 44.833", "As 2.285 5.762 44.833", "Ga -0.034 0.029 44.836", "Ga 2.282 3.306 44.834", "Ga 4.600 6.583 44.835", "Ga 3.436 0.032 46.828", "Ga 5.753 3.309 46.826", "Ga 1.119 6.586 46.826", "As 1.121 9.042 46.838", "As 3.438 2.488 46.836", "As 5.756 5.765 46.837", "Ga -0.045 0.035 48.832", "Ga 2.272 3.312 48.831", "Ga 4.589 6.589 48.832", "As 4.592 9.045 48.827", "As -0.043 2.491 48.826", "As 2.275 5.768 48.826", "As 1.111 9.048 50.836", "As 3.428 2.494 50.836", "As 5.745 5.771 50.836", "Ga 3.426 0.038 50.817", "Ga 5.743 3.315 50.816", "Ga 1.108 6.592 50.816", "As 4.575 9.056 52.818", "As -0.060 2.502 52.818", "As 2.258 5.779 52.818", "Ga -0.064 0.048 52.826", "Ga 2.253 3.325 52.825", "Ga 4.570 6.602 52.825", "Ga 3.458 0.014 54.855", "Ga 5.775 3.291 54.855", "Ga 1.141 6.568 54.855", "As 1.126 9.036 54.813", "As 3.443 2.482 54.813", "As 5.761 5.759 54.813"]}, "notes_on_the_results": {"warnings": ["The lowest site is interstitial or distorted, so its shift may be mostly its own dipole's, which a like site that points the other way would reverse."]}, "run_times": ["r²SCAN relaxation in our DFT code, 20 runs (168 to 169 atoms): 237 to 936 s each on 16 vCPUs (AMD EPYC).", "search of the dopant's sites with the learned potential PET-MAD (168 atoms): 320 s on 16 vCPUs (AMD EPYC).", "r²SCAN single point in our DFT code, 13 runs (2 to 168 atoms): 6 to 738 s each on 16 vCPUs (AMD EPYC).", "r²SCAN single point in our DFT code, 8 runs (168 atoms): 612 to 1,314 s each on 32 vCPUs (AMD EPYC).", "HSE06 single point in our DFT code, 3 runs (168 atoms): 162 to 266 s each on 60 vCPUs (AMD EPYC, Intel Xeon).", "HSE06 single point in our DFT code, 3 runs (168 atoms): 191 to 243 s each on 32 vCPUs (AMD EPYC).", "r²SCAN band edges of a bulk crystal in our DFT code, 4 runs (2 atoms): 4 to 11 s each on 16 vCPUs (AMD EPYC).", "HSE06 band edges of a bulk crystal in our DFT code, 2 runs (2 atoms): 6 to 10 s each on 16 vCPUs (AMD EPYC)."]}